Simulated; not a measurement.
{"formula": "Y2Rh2Au", "space_group": "P4/mbm", "property": "Bader charges", "method": {"name": "r²SCAN, with Bader's analysis of the density", "program": "our DFT code", "known_error": "In our tests on over 100 crystals, our DFT code's and VASP's mean charges of an element differed by 0.01 e in the median, and by about 0.3 e at most, in perchlorates, where our DFT code's match a calculation with all the electrons."}, "notes": ["A Bader charge is not an oxidation state: in a salt it's usually smaller, and in an alloy it also counts how the atoms share the space.", "Our own script averages the atoms' charges, and gives any maximum of the density on a bond between two like atoms of a non-metal or metalloid to those atoms.", "Electrons between the atoms, as in an electride, count as an atom's unless the density has a maximum there.", "The values leave out spin–orbit coupling."], "structure": {"cell": {"a": 7.275, "c": 3.792}, "sites": [["Y", "4g", 0.1726, 0.6726, 0], ["Rh", "4h", 0.3673, 0.8673, 0.5], ["Au", "2b", 0, 0, 0.5]], "relaxed_in": "r²SCAN", "starting_structure": "a calculated one from the Alexandria database"}, "values": {"mean_charges_e": {"Y": 1.69, "Rh": -1.2, "Au": -0.99}, "mean_basin_volumes_Å3": {"Y": 14.6, "Rh": 22.5, "Au": 26.2}}, "ground_state": {"method": "r²SCAN", "program": "our DFT code", "energy_above_hull_meV_per_atom": 30, "magnetic_order": "none"}, "run_times": {"this_property": ["Our DFT code, r²SCAN single point with Bader charges (10 atoms, 448 k-points): 27 s on 4 vCPUs (AMD EPYC)."]}}